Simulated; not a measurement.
{"property": "XPS core-level shifts at a defect", "host": "monoclinic ZrO₂", "formula": "ZrO2", "space_group": "P2_1/c", "defect": "a vacancy of O next to an interstitial H", "symbol": "v_O–H_i(-1)", "charge": -1, "series": ["Core-level shifts of the host's atoms around an interstitial guest next to a vacancy of O in monoclinic ZrO₂"], "method": "Every value is calculated by DFT, and not measured, in the plane-wave PAW program VASP 6.6.1. The cell has 144 sites, on a lattice from r²SCAN in our DFT code, with one mean-value k-point, a cutoff of 410 eV and the PAW files H, O and Zr_sv. The start is the lowest state of this charge in an earlier search of many sites, shapes and spins, in r²SCAN and HSE06. Its relaxation is in the meta-GGA r²SCAN, as a closed shell. That state's bonds, charges and core levels are used to choose at most three atoms, within 5.5 Å of the defect. On that structure, r²SCAN, the screened hybrid HSE06 and the GGA PBEsol give each one's binding energy as the difference of two total energies (ΔSCF), without and with a whole core hole. Its electron leaves the cell, the valence electrons relax, and the atoms and the other core electrons are held. The hole has no spin, and there is no spin–orbit coupling. Such an energy holds a constant of the PAW file, so only its shift is given, from a reference in the same supercell. Our own code aligns each cell with the perfect one by its far atoms' core levels, and takes out the potential of a charged defect's images, as Kumagai and Oba's point charges (Phys. Rev. B 89, 195205) in the crystal's calculated static permittivity. Bader charges are from critic2, with the smooth valence density summed in the whole density's basins, so they can differ from all-electron ones. The warm-ups start from neutral atoms' density, which in a charged cell draws a harmless warning from VASP's mixer (BRMIX).", "definitions": "A positive shift is to a higher binding energy. It's that between two peaks of one sample, with one Fermi level, in the limit of few defects. A defect that moves the Fermi level also moves all the peaks together, which isn't counted. A charged defect's own potential is counted, with no screening by free carriers or by a nearby defect of the other sign. The initial-state part is from the Kohn–Sham core level in the ground state, and the screening part is the rest, which is negative where the electrons screen the hole better than at the reference. The final state is the one that an SCF with a closed shell reached, and there are no satellites, widths or intensities. Few atoms lie beside a dilute defect, so a shift doesn't show that its peak could be seen. A small v is a vacancy.", "lab_check": "This method missed its lab check, whose mark was a mean miss of 25%. On 36 shifts of a host's atom with one or two known bonds changed, r²SCAN's mean miss was 0.63 eV, or 56% of the measured shifts' mean size (59% in HSE06 and 52% in PBEsol). Of the 34 that were measured at 0.3 eV or more, it gave 33 the right sign and 1 almost no shift, but it gave the smaller shift of Si–H in silicon the wrong sign. All are lines of O, C, Si, Ge or As, so no metal's line was checked, and none was measured at a lone defect in a bulk crystal. They are of the same bond at a surface, at an interface or in a film, where its strain, screening and charge differ. Our shift was too large in 13 of the 14 where our defect was charged (mostly O–H), and too small in 15 of the 22 where it was neutral. On 6 shifts between two forms of a guest, mostly in heavily doped or implanted samples, r²SCAN's mean miss was 2.55 eV (89%), with every sign right. Most of that miss is from two shifts in SiO₂ between forms of opposite charge, which it made about 2.5 times too large.", "known_error": "In our tests in r²SCAN, a cell about twice as large moved 35 shifts at 16 charged defects by a mean 0.02 eV (1.5% of their mean size) and at most 0.08, and 12 shifts at 6 neutral ones by a mean 0.04 eV (6%) and at most 0.15, at a deep defect in silicon. A cutoff of 600 eV with harder PAW files for the light elements moved 20 shifts by a mean 0.01 eV (0.7%). Like atoms' core levels in the perfect cells differ by up to 0.04 eV, and mostly by under 0.01, so a shift of under 0.1 eV means little. Searching 61 defects again, with three times the random moves, found a lower state at 7 of their 183 stable charges (4%).", "notes": ["H has no core level."], "lines": [{"line": "Zr 3d", "atom": "Zr2", "which": "the Zr whose bonds the defect changes most, or one of several such, which is on or near a site of its own, 2.0 Å from the nearest part of the defect", "neighbours_in_r²SCAN": "1 H at 1.99 Å and 6 O at 2.09 to 2.29 Å", "Bader_charge_in_r²SCAN_e": 2.34, "against": "the line of Zr in the perfect crystal", "shift_eV": {"r²SCAN": -1.54, "HSE06": -1.72, "PBEsol": -1.36}, "agreement_between_methods": "The three methods agree on the sign. They span 0.36 eV, or 23% of their mean size.", "parts_in_r²SCAN_eV": {"initial_state": -0.77, "screening": -0.77}, "alignment_and_images_included_in_r²SCAN_eV": -0.17, "reference_sites_in_r²SCAN": [{"neighbours": "7 O at 2.05 to 2.27 Å", "Bader_charge_e": 2.66}]}, {"line": "O 1s", "atom": "O5", "which": "of the O at and around the defect, the one with the largest initial-state shift, which is on or near a site of its own, 2.3 Å from the nearest part of the defect", "neighbours_in_r²SCAN": "4 Zr at 2.12 to 2.29 Å", "Bader_charge_in_r²SCAN_e": -1.36, "against": "the line of O on the same kind of site in the perfect crystal", "shift_eV": {"r²SCAN": -0.43, "HSE06": -0.46, "PBEsol": -0.39}, "shift_from_the_mean_line_of_all_its_sites_eV": {"r²SCAN": -0.21, "HSE06": -0.21, "PBEsol": -0.17}, "agreement_between_methods": "The three methods agree on the sign. They span 0.07 eV, or 16% of their mean size.", "parts_in_r²SCAN_eV": {"initial_state": -0.34, "screening": -0.09}, "alignment_and_images_included_in_r²SCAN_eV": -0.17, "reference_sites_in_r²SCAN": [{"is_this_atom's": true, "share": 0.5, "neighbours": "4 Zr at 2.15 to 2.27 Å", "Bader_charge_e": -1.36, "shift_from_the_mean_eV": 0.22}, {"share": 0.5, "neighbours": "3 Zr at 2.05 to 2.16 Å", "Bader_charge_e": -1.3, "shift_from_the_mean_eV": -0.22}]}], "structure_in_r²SCAN": {"shape": "One H lies between the sites, with 2 Zr at 1.99 to 2.13 Å and 2 O at 2.29 to 2.33 Å. A 4-fold site of O is empty, 1.35 Å from the H. The empty site of O is of kind 1 of 2, which has 4 Zr at 2.15 to 2.27 Å in the perfect crystal.", "largest_force_eV_per_Å": 0.03, "triplet_above_the_closed_shell_at_this_structure_and_k_point_eV": 0.89, "nearest_and_most_shifted_atoms": {"columns": "atom, x, y and z (Å from the defect's middle), Bader charge (e), and initial-state shift (eV; O 1s and Zr 3d) from its own site in the perfect crystal, or for one of the defect's own atoms from its reference", "rows": ["H1 -0.409 -0.456 0.287 -0.64 –", "Zr2 -0.197 -0.983 -1.617 +2.34 -0.77", "Zr3 1.476 -0.586 1.264 +2.38 -0.75", "Zr4 2.010 1.565 -1.294 +2.17 -0.74", "O5 1.045 -2.180 -0.106 -1.36 -0.34", "Zr6 -0.726 2.026 0.959 +2.56 -0.16", "O7 -0.032 0.572 2.347 -1.36 -0.15", "O8 -2.465 0.946 0.674 -1.30 -0.12", "O9 -1.990 -1.774 1.744 -1.29 -0.23", "O10 2.733 0.915 0.619 -1.32 -0.13", "O11 0.840 0.545 -2.873 -1.37 -0.01", "O12 -1.418 -2.573 -0.989 -1.30 -0.17", "O13 0.872 3.096 -0.051 -1.38 -0.10", "Zr14 -0.676 -3.120 0.895 +2.63 -0.21", "O15 -1.960 0.086 -1.956 -1.31 -0.18", "O16 0.430 -2.131 2.560 -1.36 -0.10", "O17 1.350 -2.157 -2.706 -1.36 -0.24", "O18 2.309 0.097 3.231 -1.30 -0.25", "O19 3.264 -1.704 1.626 -1.30 -0.27", "Zr20 1.990 -3.655 -1.303 +2.66 -0.34"]}, "primitive_cell_Å": ["5.1534 0.0000 -0.0098", "0.0000 5.2249 0.0000", "-0.8617 0.0000 5.2606"], "supercell_matrix": [[-1, -2, -1], [1, -2, 1], [-2, 1, 1]], "nearest_image_Å": 12.5}, "run_times": ["r²SCAN relaxation in VASP, with core levels and a triplet's single point (144 atoms): 1,866 s on 16 vCPUs (Intel Xeon).", "r²SCAN relaxation of the perfect cell in VASP, with core levels and Bader charges (144 atoms): 405 s on 16 vCPUs (AMD EPYC).", "r²SCAN single point in VASP, and its Bader charges in critic2, 2 runs (144 atoms): 240 to 312 s each on 16 vCPUs (AMD EPYC).", "r²SCAN single points without a core hole and with each, in VASP, from a semilocal warm-up, 3 runs (144 atoms): 577 to 800 s each on 16 vCPUs (AMD EPYC).", "HSE06 single point without a core hole, in VASP, from a semilocal warm-up, 2 runs (144 atoms): 1,351 to 1,495 s each on 16 vCPUs (AMD EPYC).", "HSE06 single point with a core hole, in VASP, from a semilocal warm-up, 5 runs (144 atoms): 1,033 to 1,271 s each on 16 vCPUs (AMD EPYC, Intel Xeon).", "PBEsol single points without a core hole and with each, in VASP, from a semilocal warm-up, 3 runs (144 atoms): 239 to 523 s each on 16 vCPUs (AMD EPYC).", "PBEsol single point without a core hole, in VASP, from a semilocal warm-up (144 atoms): 140 s on 16 vCPUs (AMD EPYC)."]}